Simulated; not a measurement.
{"formula": "KAcZn2H8", "space_group": "P-3", "property": "refractive index and optical absorption", "method": {"name": "r²SCAN by independent particles, moved to HSE06's gap, without excitons, local fields, phonons or spin–orbit coupling", "program": "dft", "known_error": "In our tests on 54 crystals with direct gaps over 1.2 eV, it missed the refractive index measured below the gap by 3% on average, while Abbe numbers were about a quarter too high, and absorption near the edge was often only half the measured."}, "notes": ["The remaining notes are on the crystal's structure and ground state.", "The gap in r²SCAN is typically 20 to 30% too narrow, by our tests.", "With spin–orbit coupling a gap in r²SCAN is usually too narrow, so it needn't be nearer the real one than the gap without."], "caution": "Some of these results are doubtful; see the notes after them.", "structure": {"cell": {"a": 4.959, "c": 8.469}, "sites": [["K", "1a", 0, 0, 0], ["Ac", "1b", 0, 0, 0.5], ["Zn", "2d", "1/3", "2/3", 0.2954], ["H", "2d", "1/3", "2/3", 0.4944], ["H", "6g", 0.0571, 0.3231, 0.2531]], "relaxed_in": "r²SCAN", "starting_structure": "a calculated one from the Alexandria database"}, "values": {"refractive_index_at_long_wavelengths": 1.89, "electronic_permittivity": 3.56, "refractive_index_at_589_nm": 1.95, "refractive_index_at_589_nm_by_polarisation": {"across c": 1.98, "along c": 1.91}, "birefringence_at_long_wavelengths": 0.048, "birefringence_at_589_nm": 0.066, "abbe_number": 18, "onset_of_direct_absorption_at_1_per_μm_eV": 4.18, "onset_above_band_gap_eV": 0.01, "onset_of_direct_absorption_at_10_per_μm_eV": 4.32, "direct_absorption_at_589_nm_per_μm": 0, "efficiency_of_an_ideal_solar_cell_0.5_μm_thick_by_direct_absorption_percent": 0.0}, "ground_state": {"method": "r²SCAN", "program": "dft", "energy_above_hull_meV_per_atom": 36, "magnetic_order": "none"}, "notes_on_the_results": {"notes": ["Every transition is moved up by 0.57 eV, which makes the least direct gap 4.17 eV, as in HSE06. That is also its band gap.", "The transition across r²SCAN's least direct gap, at Γ, is allowed: its Kane energy 2|p|²/m is 1.36 eV, as a mean over polarisations (1.8 across c and 0.53 along c). Several states lie at each end, and the Kane energy is summed over those at one end. Another strong transition lies only 0.12 eV higher, and isn't counted.", "The polarisations' onsets lie close together: their spread, from where one reaches 1 per μm to where all do, is 0.04 eV.", "Up to 11 eV, the mean ε₂, smoothed by 0.1 eV, has peaks of 4.4 at 5.3 eV, 5.9 at 7.0 eV and 2.4 at 9.3 eV.", "Spin–orbit coupling, which is left out, narrows the least direct gap by 0.11 eV, and may move the onsets by as much.", "The onsets share the error of HSE06's gap. In our tests on crystals other than halides to which it gave 4 to 6 eV, HSE06 missed 14 measured band gaps by 0.4 eV on average, nearly always too narrow, and 28 edges of absorption by as much, either way."]}, "run_times": {"this_property": ["HSE06 single point with band energies (12 atoms, 36 k-points, bands at 3 k-points): 13 s on 16 vCPUs (Intel Xeon).", "r²SCAN single point with independent-particle optics, 2 runs (12 atoms, 150 k-points): 21 s (1 k-point for the optics, 34 empty bands) and 40 min (51 empty bands, k·p interpolation between the k-points) on 4 vCPUs (Intel Xeon).", "Together these used 2.8 vCPU-hours."]}}